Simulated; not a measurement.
{"formula": "HfIrCuIn", "space_group": "F-43m", "property": "relaxed structure and formation energy", "method": {"name": "r²SCAN", "program": "dft", "known_error": "On alloys and other crystals with few anions or none in our tests, it missed measured formation enthalpies by 0.05 eV per atom and volumes by 1.5% on average. Its competing phases and elements may have used any of our builds. Put on one zero, their energies agreed within 0.13 meV per atom in nine of ten, but about one magnetic run in fifty ended in another state."}, "notes": ["A learned potential took the relaxation's first steps, and DFT finished it. No distortion of lower symmetry was looked for, except any that an order of spins or orbitals brings, so the crystal may be unstable against one.", "The values with spin–orbit coupling rest on a further run, with no atom moved. All the others leave it out.", "The hull is built from a list of measured and predicted phases of these elements, in the same method. Most of those were relaxed by a learned potential and then loosely by DFT, which in a few left the potential's cell as it was.", "In our tests the cohesive energies of 22 transition metals missed by 0.4 eV per atom on average, and a compound carries its elements' errors in proportion.", "The states at the Fermi level are averaged over about 0.1 eV.", "The formation energy is relative to hcp Hf, fcc Ir, fcc Cu and tetragonal In.", "Our list of phases has no other structure of this formula, so none was compared."], "structure": {"cell": {"a": 6.438}, "sites": [["Hf", "4a", 0, 0, 0], ["Ir", "4c", 0.25, 0.25, 0.25], ["Cu", "4d", 0.75, 0.75, 0.75], ["In", "4b", 0.5, 0.5, 0.5]], "relaxed_in": "r²SCAN", "before_relaxation": {"source": "a calculated one from the Open Quantum Materials Database", "space_group": "F-43m", "cell": {"a": 6.478}, "sites": [["Hf", "4a", 0, 0, 0], ["Ir", "4c", 0.25, 0.25, 0.25], ["Cu", "4d", 0.75, 0.75, 0.75], ["In", "4b", 0.5, 0.5, 0.5]]}}, "values": {"formation_energy_eV_per_atom": -0.485, "energy_above_hull_meV_per_atom": 72, "cohesive_energy_eV_per_atom": 5.43, "band_gap_eV": 0.0, "states_at_fermi_level_per_eV_per_atom": 0.54, "unenhanced_sommerfeld_coefficient_mJ_per_K2_per_mol_of_atoms": 1.28, "density_g_per_cm3": 13.67, "volume_Å3_per_atom": 16.68, "magnetic_order": "none", "formation_energy_with_spin_orbit_eV_per_atom": -0.482, "band_gap_with_spin_orbit_eV": 0.0, "states_at_fermi_level_with_spin_orbit_per_eV_per_atom": 0.56, "dimensions_of_bonding": 3, "is_polar": false, "nearest_neighbours_Å": {"Cu–In": 2.79, "Hf–Ir": 2.79, "Ir–In": 2.79}, "neighbours": {"Hf": "4 Ir at 2.79 Å, 4 Cu at 2.79 Å and 6 In at 3.22 Å", "Ir": "4 Hf at 2.79 Å, 4 In at 2.79 Å and 6 Cu at 3.22 Å", "Cu": "4 In at 2.79 Å, 4 Hf at 2.79 Å and 6 Ir at 3.22 Å", "In": "4 Ir at 2.79 Å, 4 Cu at 2.79 Å and 6 Hf at 3.22 Å"}, "lowest_mixture_of_other_formulas": [{"formula": "CuIn", "space_group": "P6/mmm", "share_of_atoms": 0.5, "formation_energy_eV_per_atom": -0.061, "structure_is_from": "Alexandria"}, {"formula": "HfIr", "space_group": "Cmcm", "share_of_atoms": 0.5, "formation_energy_eV_per_atom": -1.053, "structure_is_by_analogy": true}], "energy_above_that_mixture_meV_per_atom": 72}, "notes_on_the_results": {"notes": ["No lower state came from starting with parallel or opposed spins."]}, "run_times": {"relaxation_and_ground_state": ["The learned potential PET-MAD, first guess at the structure, which DFT may not use (4 atoms): 13 s on 4 vCPUs (AMD EPYC).", "r²SCAN single point, 7 runs: from 7 s (4 atoms, 5×5×5 k-mesh, spin-polarised) to 18 s (8 atoms, 256 k-points, spin-polarised, light settings) on 4 vCPUs (AMD EPYC), summing to 75 s.", "r²SCAN relaxation, 2 runs (4 atoms, 4 steps): 11 s (8×8×8 k-mesh) and 29 s (15×15×15 k-mesh) on 4 vCPUs (AMD EPYC).", "r²SCAN single point with band energies (4 atoms, 9×9×9 k-mesh, bands at 132 k-points): 11 s on 4 vCPUs (AMD EPYC).", "r²SCAN single point with density of states (4 atoms, 13×13×13 k-mesh): 16 s on 4 vCPUs (AMD EPYC).", "r²SCAN+SOC single point with density of states (4 atoms, 13×13×13 k-mesh): 14 s on 16 vCPUs (AMD EPYC).", "Together these used 14 vCPU-minutes."]}}